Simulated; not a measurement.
{"formula": "La2Ni4PdGe3", "space_group": "P-4m2", "property": "optical response and colour of a metal", "method": {"name": "r²SCAN", "program": "dft", "known_error": "In our tests on 21 metals, its reflectance near 633 nm missed the measured one by 4 percentage points in the median, but by 19 to 28 in copper, TiN and AuAl₂, and in an earlier test by 38 in VN."}, "notes": ["The spectrum is that of independent particles, without local fields or spin–orbit coupling. The free electrons' damping isn't calculated, but taken as 0.1 eV. The transitions between bands are smeared by 0.1 eV, and their lifetimes, which would smooth peaks and dips, are left out.", "A reflectance is a flat surface's at normal incidence, and the colour is that of its mirror reflection in daylight. They and ε are means over polarisations. The film is free-standing and has that mean ε, and the sunlight is AM1.5G. The sphere is far smaller than the wavelength, and a value for a range is a mean over photon energy.", "r²SCAN misplaces the f levels of La, so the transitions from or to them are unreliable.", "The lowest plasmon is taken as the first energy at which ε₁ rises through zero with an ε₂ under 2, or under 5 if that zero is sharp. The strongest peak of energy loss can lie far higher. Over 8 eV ε₁ often grazes zero, so the plasmon can be many eV wide, and another zero could have counted. Its energy hasn't been tested against measurement."], "structure": {"cell": {"a": 4.178, "c": 9.821}, "sites": [["La", "2g", 0, 0.5, 0.2517], ["Ni", "1a", 0, 0, 0], ["Ni", "1b", 0.5, 0.5, 0], ["Ni", "2g", 0, 0.5, 0.6384], ["Pd", "1c", 0.5, 0.5, 0.5], ["Ge", "1d", 0, 0, 0.5], ["Ge", "2g", 0, 0.5, 0.8803]], "relaxed_in": "r²SCAN", "starting_structure": "a calculated one from the Alexandria database"}, "values": {"unscreened_plasma_energy_of_free_electrons_eV": 3.93, "least_unscreened_plasma_energy_over_polarisations_eV": 2.38, "polarisation_of_plasmon_and_onset": "across c", "lowest_plasmon_eV": 14.31, "interband_onset_eV": null, "reflectance_percent": {"450 nm": 42, "550 nm": 53, "633 nm": 57, "650 nm": 57}, "permittivity_at_633_nm": {"ε1": -4.3, "ε2": 17}, "interband_ε2": {"0.5 eV": 70, "0.75 eV": 35, "1 eV": 21, "1.25 eV": 20, "1.5 eV": 19, "2 eV": 16, "3 eV": 9.3, "5 eV": 7.6}, "plasmonic_quality_−ε1/ε2_at_633_nm": 0.25, "colour_CIELAB": {"L*": 78, "a*": 0, "b*": 10, "C*": 10}, "sunlight_absorbed_by_an_opaque_piece_percent": 43, "daylight_through_a_10_nm_film_percent": 31, "width_of_hyperbolic_range_eV": 0.0, "absorption_of_a_small_sphere_in_water_um2_per_um3": {"400 to 700 nm": 21, "700 to 1350 nm": 6.7}, "mean_interband_ε2_from_800_to_2500_nm": 29}, "ground_state": {"method": "r²SCAN", "program": "dft", "energy_above_hull_meV_per_atom": 38, "magnetic_order": "none"}, "notes_on_the_results": {"notes": ["The free electrons' plasma energy is 3.93 eV (4.5 across c and 2.4 along c). The plasmon is given for light polarised across c, where the crystal conducts best. That polarisation's ε₁ first rises through zero at 1.55 eV, but with an ε₂ of 20 that is too damped to count as a plasmon. The lowest zero that is sharp, or has little loss, is the plasmon at 14.31 eV.", "Up to 8 eV, the mean ε₂ of the transitions between bands has a local peak of 7.9 at 6.8 eV. For light polarised across c, the ε₂ of the transitions between bands is already over 1 at 0.3 eV, the lowest energy that is looked at, so no onset is given. A clear window, in which it stays under 1 just above the plasmon, is looked for only where the plasmon lies under 5 eV.", "At 633 nm, depending on the polarisation, it reflects 56% across c and 59% along c, a contrast of 3 points.", "The absorption of a small sphere of it in water has no strong, clear peak between 0.5 and 5 eV, but rises to 60 μm² per μm³ by 5 eV. The sphere's plasmon needs ε₁ near −3.5 and a small ε₂.", "From 2.41 eV to 3.01 eV, ε₁ is negative for one polarisation and positive for another, and that is the widest of several such stretches. But to count as hyperbolic it has to be larger in size than ε₂ in both, and no such range is 0.05 eV wide. Within that stretch it comes nearest at 2.66 eV, where ε is −1.8 + 9.8i across c and 1.8 + 9.6i along c."]}, "run_times": {"this_property": ["r²SCAN single point with independent-particle optics (10 atoms, 384 k-points, 192-point k-mesh for the optics, 181 bands, k·p interpolation between the k-points): 2.0 min on 4 vCPUs (AMD EPYC)."]}}